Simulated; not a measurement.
{"formula": "MgAgSb", "space_group": "I-4c2", "property": "point defect", "of": {"defect": "interstitial Mg"}, "method": {"name": "HSE06 supercell at one k-point, with the atoms held where r²SCAN left them after a search in PBEsol, and corrected for its size", "program": "VASP 6.6.1, with our DFT code for the band gap and the permittivities, and pydefect 0.10.1 for the correction"}, "notes": ["Charges from +2 to 0 were calculated, in a supercell of 96 atoms whose images lie 13.0 Å apart. There, at one mean-value k-point, away from Γ, VASP relaxed six defect structures with PBEsol, and then, with r²SCAN, the best at each charge that the defect held. A relaxation stops, often at its first step in the second functional, once it is predicted to gain under 4 meV more in the first or 8 meV in the second, and that gain is counted. One that runs out of steps may have up to 50 meV left. The size correction (after Kumagai and Oba) uses a static permittivity of 31 to 32 by axis.", "Only its likeliest places were calculated, so a lower one may have been missed. Only the nearest neighbours are listed, so longer bonds may be left out.", "A shallow level's depth isn't the hybrid's own, since the model takes its mass and permittivity from the study in r²SCAN."], "caution": "Some of these results are doubtful; see the notes after them.", "values": {"host_band_gap_eV": 0.3, "stable_charges": [2, 1, 0], "further_charges_may_be_stable": true, "transition_levels": [{"charges": "+2/+1", "above_valence_band_eV": 0.28, "below_conduction_band_eV": 0.01, "kind": "shallow donor"}, {"charges": "+1/0", "above_valence_band_eV": 0.3, "below_conduction_band_eV": 0.0, "kind": "shallow donor"}]}, "structure": {"cell": {"a": 9.221, "c": 12.653}, "sites": [["Mg", "16i", 0.0276, 0.2809, 0.1133], ["Ag", "4a", 0, 0, 0.25], ["Ag", "4b", 0, 0, 0], ["Ag", "8e", 0.2801, 0.2801, 0.25], ["Sb", "16i", 0.0267, 0.2661, 0.3832]], "relaxed_in": "r²SCAN", "starting_structure": "a measured one from the Crystallography Open Database"}, "ground_state": {"method": "r²SCAN", "program": "our DFT code", "energy_above_hull_meV_per_atom": 23, "magnetic_order": "none"}, "notes_on_the_results": {"notes": ["VASP then ran HSE06 on two of the defect's structures and on the perfect cell, with the atoms held. Those are the states that were stable in r²SCAN or might become so, and the hybrid hasn't tested any other charge. The valence-band top is the perfect cell's highest level, moved by r²SCAN's step from its k-point to the true top, and the gap of 0.3 eV is HSE06's by our DFT code. These values leave out spin–orbit coupling, which hardly changes the ground state's gap.", "As the Fermi level rises through the gap, the defect's charge goes from +2 to +1, then 0. (+2/+1) is shallow: no deeper state of its electron was found, and a hydrogen-like model with a calculated band mass of 0.27 free-electron masses binds it by roughly 0.015 eV. (+1/0) is shallow: no deeper state of its electron was found, and a hydrogen-like model with a calculated band mass of 0.27 free-electron masses binds it by under 0.01 eV. No negative state was found to be stable in the gap.", "Counting from the valence-band top, the study from r²SCAN's energies, in the same gap, has (+2/+1) shallow, about 0.015 eV from the conduction-band bottom by a hydrogen-like model; (+1/0) shallow, under 0.01 eV from the conduction-band bottom by a hydrogen-like model.", "At a charge of +2, it has 4 Sb at 2.81 Å, 4 Mg at 2.98 to 3.02 Å and 4 Ag at 3.10 to 3.23 Å.", "In HSE06 some of the charge is in a band at a charge of +1, so that state is left out.", "No run was made at a negative charge, since the search stops where PBEsol shows no level of the defect's own for more electrons, so such a state isn't ruled out.", "These further numbers aren't settled. A state at a charge of +1 isn't counted, since some of the charge is in a band. If it is counted, then by HSE06's own states, at +2 and +1, (+2/+1) lies 0.15 eV inside the conduction band. The energy of so spread an electron depends on the cell. At its one k-point, the perfect crystal's lowest empty level lies 0.37 eV above the conduction-band bottom, and the electron gains up to 0.06 eV by exchange with itself.", "Another form of this crystal is 3 meV per atom lower, so this one may be unstable to a distortion that this supercell can't hold.", "The remaining notes are on the crystal's structure and ground state.", "In r²SCAN, a gap as narrow as this crystal's is often half the real one, or less."], "on_the_method": {"known_error": "This sort of defect wasn't checked systematically, but donors' levels deeper than 0.1 eV were 0.3 eV from measured ones on average, and anion vacancies' 0.5 eV."}}, "run_times": {"this_property": ["Our DFT code, r²SCAN single point (24 atoms, 16 k-points): 24 s on 4 vCPUs (Intel Xeon).", "Our DFT code, HSE06 single point with band energies, 3 runs (24 atoms, 3×3×3 k-mesh): from 3.2 min (bands at 4 k-points) to 5.4 min (bands at 10 k-points) on 32 vCPUs (Intel Xeon), summing to 14 min.", "Our DFT code, r²SCAN single point with band energies (24 atoms, 75 k-points, bands at 4 k-points): 71 s on 4 vCPUs (Intel Xeon).", "Our DFT code, r²SCAN DFPT Γ-point phonons, permittivity and Born charges with their ground state (24 atoms, 75 k-points, 8×8×8 k-mesh for the density and further k-points of its own for the field's response): 21 min on 16 vCPUs (Intel Xeon).", "pydefect, finite-size charge corrections, 7 runs: 1 to 2 s each on 4 vCPUs (AMD EPYC), summing to 13 s.", "Its runs, timed or not, include those on the perfect crystal, and the semilocal search for the defect's structures."]}}